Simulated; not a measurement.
{"formula": "CrO3", "space_group": "C2/c", "property": "band gap", "method": {"name": "HSE06, without phonons or spin–orbit coupling, but for the values that name the coupling", "program": "dft", "known_error": "We have no test on chromates, and in our tests on 35 oxides of other early transition metals with wide gaps, HSE06 lay 1.0 eV above the measured edge of absorption on average."}, "notes": ["The chromate ion also absorbs light below this gap, by an excitation within the ion, so the gap is no edge of absorption.", "HSE06's band edges were sought on its k-mesh, at points where the ground state's bands lie at or near their edges, and where its own levels pointed to a narrower gap. So a place that symmetry doesn't fix is usually taken from those bands, and is only rough.", "Coordinates of k are in the reciprocal axes of the conventional cell."], "structure": {"cell": {"a": 9.706, "b": 8.708, "c": 5.738, "beta": 110.39}, "sites": [["Cr", "8f", 0.2136, 0.0931, 0.2355], ["O", "8f", 0.1159, 0.3985, 0.6631], ["O", "8f", 0.1492, 0.0043, 0.4509], ["O", "8f", 0.1515, 0.2612, 0.1923]], "relaxed_in": "r²SCAN+rVV10", "starting_structure": "a calculated one from the Alexandria database"}, "values": {"band_gap_eV": 3.77, "gap_type": "indirect, but nearly direct", "valence_top_at": "Γ", "conduction_bottom_at": "near k = (0, 0.64, 0)", "least_direct_gap_eV": 3.79, "least_direct_gap_at": "near k = (0, 0.21, 0)", "band_gap_with_spin_orbit_eV": 3.77}, "measured": ["Measured on CrO3 (Ama2): band gap 2.0 eV.", "Measured on CrO3 (Ama2): optical gap 2.0 eV.", "Measured on CrO3 (phase not stated): optical gap 2.0 eV (crystalline phase)."], "ground_state": {"method": "r²SCAN+rVV10", "program": "dft", "energy_above_hull_meV_per_atom": 55, "band_gap_eV": 2.56, "magnetic_order": "none"}, "notes_on_the_results": {"notes": ["Spin–orbit coupling doesn't change the gap in r²SCAN on this structure, and so is taken not to change HSE06's.", "The remaining notes are on the crystal's structure and ground state.", "Another structure of this formula, one from the Materials Project in space group Ama2, lies 12 meV per atom below the crystal."]}, "run_times": {"this_property": ["HSE06 single point with band energies (16 atoms, 45 k-points, bands at 8 k-points): 29 s on 16 vCPUs (AMD EPYC).", "r²SCAN single point (16 atoms, 45 k-points): 13 s on 4 vCPUs (AMD EPYC).", "r²SCAN single point (16 atoms, 175 k-points): 11 s on 16 vCPUs (AMD EPYC).", "r²SCAN single point with band energies (16 atoms, 45 k-points, bands at 97 k-points): 8 s on 16 vCPUs (AMD EPYC).", "r²SCAN single point with band energies, 2 runs (16 atoms, 45 k-points): 13 s (bands at 8 k-points) and 20 s (bands at 42 k-points) on 4 vCPUs (AMD EPYC).", "r²SCAN+SOC single point with band energies (16 atoms, 45 k-points, with a search for the band edges over many further k-points): 15 s on 16 vCPUs (AMD EPYC).", "Together these used 20 vCPU-minutes.", "Of these, the runs added for a study of the band edges with spin–orbit coupling (methods run: r²SCAN, r²SCAN+SOC) used 12 vCPU-minutes.", "A calculation may also rest on runs that weren't added for it."]}}